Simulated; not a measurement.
{"fragment": "SiCl4", "formula": "SiCl4", "covered_by": "Br*, 10 in the cell, or 7.4 a nm²", "face": "Mo₃Si(110)", "about": "Part of a network of reactions for the thermal atomic layer deposition of Mo3Si on itself. The slab was cut from the crystal at rev-vdW-DF2's lattice (a = 4.891 Å), and is 6.7 Å thick, with its lowest 44% of atoms held and Si outermost. In rev-vdW-DF2 it had the lowest surface energy of 15 endings of 5 low-index faces that aren't polar, each in its smallest cell, at chemical potentials midway between those of the film's equilibria with its two neighbouring solids. In rev-vdW-DF2's tests of this slab with Cl, CO and an adatom, a finer k-mesh than the energies' moved an energy of adsorption by up to 0.008 eV (0.5%), a wider cell (where the site was the same) by 0.005 eV (0.3%), and more held layers by 0.05 eV (3.1%), where the percentages are of those energies' mean size.", "method": "Plane-wave PAW DFT in our DFT code. rev-vdW-DF2 made the structures and vibrations, from starts that learned potentials proposed, and r²SCAN+rVV10, optB88-vdW and RPBE are single points on those structures. optB88-vdW is close kin to rev-vdW-DF2, so their agreement shows little. RPBE has no dispersion, so it binds large fragments too weakly, to the slab and to each other. A star marks what is adsorbed. Energies are electronic, with no zero-point energy unless they say so. PET-MAD ran with D3 dispersion. The slab is Mo48Si24, with its lowest 32 atoms held, in a cell of 1.35 nm² by 27.5 Å, with a dipole correction. Its k-mesh is 2×2 shifted for structures and 3×3 shifted for energies, which are extrapolated from a Gaussian smearing of 0.2 eV. Each energy had a search for lower electronic states. rev-vdW-DF2's also tested for a magnet, and the other methods have spin only where it found one. In a bond or a structure the slab's atoms are marked (s) and the layer's (l), and z is from the slab's highest atom under the layer alone. Atoms count as bonded within 1.22 times the sum of their covalent radii plus 0.1 Å, and hollows of different stacking aren't told apart. Wavenumbers are with the slab held still, so by the reduced mass the stretch of a bond to one of its atoms is too low, by up to about half where that atom is much the lighter. The layer is held still too, so the stretch of a heavy atom's bond to one of its light atoms can be several times too low. The layer's copies are spectators, and whatever the equation names is added to them. Every structure has that same count, which stay whole on the slab but are arranged anew, and its energy is taken against the layer alone, as its own search arranged it, which needn't be the lowest way. What is added can squeeze the spectators into the rest of a small cell, which can cost more than on a wide face at this coverage. Only a metal atom that is added, bare or in a complex, may bond to spectators, and not if one of its ligands is their like. Any other bond to one counts as another species, and so as another step. Whether such a layer would form, or last at a process's temperature, isn't tested here.", "the_layer_alone_in_rev-vdW-DF2": {"copies_by_their_bonds": {"Br to 1 Mo and 1 Si": 6, "Br to 1 Mo": 2, "Br to 1 Si": 2}}, "known_errors": ["Against 9 binding energies of H, O and small molecules on Ru, Rh and Ir, derived from measurements, the mean absolute error was 0.33 eV (29% of the mean size) in rev-vdW-DF2, 0.49 (43%) in r²SCAN+rVV10, 0.33 (29%) in optB88-vdW and 0.29 (25%) in RPBE. In rev-vdW-DF2, all of them were too strong. RPBE's error is mostly that of NH₃ and two alkanes, which it binds too weakly or not at all. In rev-vdW-DF2, 7 differences between them of over 0.2 eV (0.61 on average) were 25% off, and 100% had the right sign. So rev-vdW-DF2 missed our pass mark (0.2 eV and 25%, with differences under 50% off and 85% right in sign). Trends between faces are barely tested. No measured case had a halogen, a precursor or a large ligand, or was on Mo or a compound.", "That check is of clean faces. Among spectators only two values were checked, water's binding among O on Ru and CO's barrier to burning among O on Rh (with 0.44 of a layer, against the measured 0.5), and the mean absolute error was 0.18 eV (20% of the mean size) in rev-vdW-DF2, 0.33 (37%) in r²SCAN+rVV10, 0.18 (21%) in optB88-vdW and 0.27 (30%) in RPBE. These are too few for a pass.", "A lower arrangement may exist. A fragment that is no step's reactant has seldom had such a start.", "Of 161 random states and tops on covered faces, a search twice as long from another seed found one lower by over 0.1 eV for 29 (18%), by 1.12 eV at most, and only a higher one for 25. It found one for 1 of the 2 that had none.", "In 14 random cases with no spin in the narrower cells, VASP's r²SCAN+rVV10 gave the saddles' heights over their two ends within 0.008 eV of this program's on average (1.0% of their mean size), and 0.04 eV at worst."], "search": "The learned potential PET-MAD relaxed 56 starts, and then 32 changes to the lowest. The starts brought the free molecule down onto the layer or into a hole in it, or took its poses from the clean face, so a lower form may lie behind a barrier. Another learned potential relaxed the lowest again. DFT relaxed 5 of the proposed structures.", "reaction": "SiCl4(g) → SiCl4*", "its_energy_eV": {"covered": {"rev-vdW-DF2": -0.34, "r²SCAN+rVV10": -0.38, "optB88-vdW": -0.47, "RPBE": 0.19, "range": "0.66 eV, 191% of their mean size (0.13 eV without RPBE)", "signs": "differ, but only by RPBE's"}, "clean": {"rev-vdW-DF2": -0.43, "r²SCAN+rVV10": -0.47, "optB88-vdW": -0.54, "RPBE": 0.3}}, "rise_from_the_clean_face_eV": {"rev-vdW-DF2": 0.1, "r²SCAN+rVV10": 0.1, "optB88-vdW": 0.06, "RPBE": -0.11, "range": "0.21 eV, of values near zero (0.04 eV without RPBE)", "signs": "differ, but only by RPBE's"}, "in_rev-vdW-DF2": {"bonded": "it lies clear of the slab", "bonded_on_the_clean_face": "no bond to the slab", "bonds_to_the_slab_Å": "none, and the nearest contact is 4.79 Å", "own_bonds_Å": {"Cl1–Si2": 2.04, "Si2–Cl3": 2.04, "Si2–Cl4": 2.04, "Si2–Cl5": 2.04}, "bader_charge_e": -0.01, "bader_charges_e": {"Cl1": -0.72, "Si2": 2.87, "Cl3": -0.72, "Cl4": -0.72, "Cl5": -0.72}, "work_function_eV": {"the_layer_alone": 5.41, "with_it": 5.37}, "wavenumbers_cm-1": "11 12 23 29 34 39 139 141 206 207 208 395 580 584 593", "to_the_nearest_spectators_Å": ["Cl3–Br(l) 3.69", "Cl1–Br(l) 3.80", "Cl3–Br(l) 3.86"], "structure_Å": "Cl1 0.00 0.00 5.12; Si2 1.40 1.44 5.46; Cl3 0.95 3.10 4.36; Cl4 3.24 0.74 4.91; Cl5 1.43 1.92 7.43; Br(l) 3.52 2.79 1.72; Br(l) 1.59 -0.48 1.71; Br(l) -0.60 5.46 1.72"}, "run_times": ["a search for a fragment's layers with the learned potential PET-MAD (92 atoms): 2,892 s on 16 vCPUs (AMD EPYC).", "anneals by molecular dynamics, and relaxations with a learned potential, and not DFT (82 atoms): 86 s on one shared H100.", "relaxations with a learned potential, and not DFT, 2 runs (82 to 87 atoms): 2 s each on one shared H100.", "rev-vdW-DF2 relaxation of a slab in our DFT code, 9 runs (82 to 87 atoms): 75 to 538 s each on 16 vCPUs (AMD EPYC, Intel Xeon).", "rev-vdW-DF2 single point on a slab in our DFT code, with a search for lower electronic states, 4 runs (82 to 87 atoms): 53 to 367 s each on 16 vCPUs (AMD EPYC, Intel Xeon).", "a search for a fragment's poses with the learned potential PET-MAD (77 atoms): 465 s on 16 vCPUs (AMD EPYC).", "a search for a fragment's poses among spectators with the learned potential PET-MAD (87 atoms): 469 s on 16 vCPUs (Intel Xeon).", "r²SCAN+rVV10 single point on a slab in our DFT code, with a search for lower electronic states, 2 runs (82 to 87 atoms): 157 to 341 s each on 16 vCPUs (AMD EPYC, Intel Xeon).", "optB88-vdW single point on a slab in our DFT code, with a search for lower electronic states, 2 runs (82 to 87 atoms): 137 to 193 s each on 16 vCPUs (AMD EPYC, Intel Xeon).", "RPBE single point on a slab in our DFT code, with a search for lower electronic states, 2 runs (82 to 87 atoms): 39 to 134 s each on 16 vCPUs (AMD EPYC, Intel Xeon).", "rev-vdW-DF2 force constants of an adsorbate by finite differences in our DFT code (87 atoms): 999 s on 16 vCPUs (Intel Xeon)."]}